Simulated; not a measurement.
{"formula": "Sr3Al2Si2", "space_group": "Immm", "property": "Seebeck coefficient against doping and temperature", "of": {"carriers": "holes"}, "method": {"name": "Boltzmann equation at a constant relaxation time, on r²SCAN's bands with spin–orbit coupling", "program": "The DFT code and BoltzTraP2 26.3.1", "known_error": "In our tests on six undoped semimetals at 300 K, it had the wrong sign in four, and missed the measured coefficients by 9 to 177 μV/K. In later tests with the DFT code on ScAs and WSi₂, whose bands overlap by over 1 eV, it had the right signs, and missed their small coefficients by up to 7 μV/K. Our only test on a doped crystal whose bands overlap by over 0.1 eV in r²SCAN was Cu₃SbSe₄, which is really a semiconductor, and there it missed measured coefficients by up to 340 μV/K. Our checks add no k-points between the lines that a note describes, so a value can occasionally be off by several times what they show, above all where many bands cross near an edge, as in a supercell."}, "notes": ["Each mass is that of one parabolic band with as many holes and the same conductivity or Seebeck coefficient. Those are of the holes alone, and count the undoped crystal's own among them. The Seebeck mass is null where no such band was found.", "The values without an axis are for grains of all orientations side by side.", "While one sign of carrier conducts, the coefficient depends on how the relaxation time changes with energy, and not on its length. The second set of values has scattering in proportion to the density of states, which in doped crystals missed measurements by more, nearly always falling short, and sometimes had the wrong sign. Among undoped semimetals it had the measured sign in CoSi, NbP, NbAs, TaAs and ScAs, but on r²SCAN's bands not in Fe₂VAl.", "Doping only moves the Fermi level in the static crystal's bands, which is crude at 10²¹ per cm³. Phonon drag and polarons are left out, and whether the crystal can be so doped or so heated isn't calculated."], "caution": "Some of these results are doubtful; see the notes after them.", "values": {"net_doping_per_cm3": [1e+18, 1e+19, 1e+20, 1e+21], "seebeck_coefficient_microvolt_per_K": {"300 K": [-2, -2, -2, -5], "600 K": [-5, -5, -5, -9], "900 K": [-9, -9, -9, -13]}, "seebeck_coefficient_with_scattering_by_density_of_states_microvolt_per_K": {"300 K": [-10, -10, -11, 1], "600 K": [-9, -9, -9, -1], "900 K": [-6, -6, -6, -3]}, "seebeck_coefficient_by_axis_microvolt_per_K": {"a": {"300 K": [-9, -9, -9, -14], "600 K": [-18, -18, -18, -23], "900 K": [-25, -25, -25, -30]}, "b": {"300 K": [9, 9, 9, 5], "600 K": [14, 14, 14, 8], "900 K": [16, 16, 15, 8]}, "c": {"300 K": [-10, -10, -11, -19], "600 K": [-26, -26, -26, -33], "900 K": [-44, -44, -43, -40]}}, "conductivity_over_relaxation_time_1e18_per_ohm_m_s": {"300 K": [110, 110, 110, 110], "600 K": [110, 110, 110, 110], "900 K": [110, 110, 110, 100]}, "conductivity_over_relaxation_time_by_axis_1e18_per_ohm_m_s": {"a": {"300 K": [190, 190, 190, 160], "600 K": [190, 190, 180, 160], "900 K": [190, 180, 180, 160]}, "b": {"300 K": [140, 140, 140, 150], "600 K": [140, 140, 140, 150], "900 K": [130, 130, 140, 140]}, "c": {"300 K": [11, 11, 11, 9.4], "600 K": [11, 11, 11, 9.2], "900 K": [11, 11, 11, 9.3]}}, "undoped_seebeck_coefficient_microvolt_per_K": {"300 K": -2, "600 K": -5, "900 K": -9}, "undoped_seebeck_coefficient_with_scattering_by_density_of_states_microvolt_per_K": {"300 K": -10, "600 K": -9, "900 K": -6}, "undoped_seebeck_coefficient_by_axis_microvolt_per_K": {"a": {"300 K": -9, "600 K": -18, "900 K": -25}, "b": {"300 K": 9, "600 K": 14, "900 K": 16}, "c": {"300 K": -10, "600 K": -26, "900 K": -44}}, "undoped_conductivity_over_relaxation_time_1e18_per_ohm_m_s": {"300 K": 110, "600 K": 110, "900 K": 110}, "undoped_conductivity_over_relaxation_time_by_axis_1e18_per_ohm_m_s": {"a": {"300 K": 190, "600 K": 190, "900 K": 190}, "b": {"300 K": 140, "600 K": 140, "900 K": 130}, "c": {"300 K": 11, "600 K": 11, "900 K": 11}}, "undoped_carriers_of_each_sign_per_cm3": {"300 K": 2.2e+21, "600 K": 2.2e+21, "900 K": 2.2e+21}, "fermi_level_below_the_valence_band_top_eV": {"300 K": [0.77, 0.77, 0.78, 0.86], "600 K": [0.77, 0.77, 0.78, 0.87], "900 K": [0.77, 0.77, 0.78, 0.87]}, "conductivity_mass_in_electron_masses": {"300 K": [1.0, 1.0, 1.1, 1.2], "600 K": [1.0, 1.0, 1.0, 1.2], "900 K": [1.0, 1.0, 1.0, 1.2]}, "seebeck_mass_in_electron_masses": {"300 K": [null, null, null, null], "600 K": [null, null, 0.12, 0.14], "900 K": [0.13, 0.13, 0.13, 0.12]}, "overlap_of_these_bands_eV": 1.45}, "structure": {"cell": {"a": 4.206, "b": 4.85, "c": 19.185}, "sites": [["Sr", "2a", 0, 0, 0], ["Sr", "4j", 0.5, 0, 0.1848], ["Al", "4i", 0, 0, 0.4331], ["Si", "4j", 0.5, 0, 0.3612]], "relaxed_in": "r²SCAN", "starting_structure": "a measured one from the Crystallography Open Database"}, "ground_state": {"method": "r²SCAN", "program": "dft", "energy_above_hull_meV_per_atom": 0, "magnetic_order": "none"}, "notes_on_the_results": {"notes": ["The undoped crystal's own electrons and holes change the coefficient by 10 μV/K or more up to 10²¹ per cm³ at 300 K, up to 10²¹ at 600 K and up to 10²¹ at 900 K, and the second set's often at heavier doping and lower temperature too. Those values, of which some even have their sign reversed, hang on the overlap, and on giving electrons and holes the same relaxation time. r²SCAN can close a real gap. HSE06 gives these bands no gap.", "The bands have an overlap of 1.45 eV, against an overlap of 1.36 eV without spin–orbit coupling. A narrow gap or an overlap can change much with the method, and these results with it.", "Within 0.3 eV of their top, the valence bands have maxima at a point near k = (0.2, 0, 0.01) (2 valleys). Here k is in the reciprocal axes of the conventional cell. Valleys with a barrier of under 15 meV between them count as one. Where two bands cross, the interpolation can make the crossing look like a valley.", "The sums count the calculated bands' states within 1.2 eV of the band edges, with BoltzTraP2's limit on the Fermi function's argument (fd._FD_XMAX) set to 60. For the second set, our script finds the mean squared velocity at each energy in bins of 0.005 meV, on up to eight randomly shifted k-meshes.", "BoltzTraP2 interpolated the bands from 2,713 k-points that symmetry leaves distinct, and misses further points in and around the overlap by about 2 meV. The crystal's lattice planes lie up to 9.6 Å apart, so each k-point near a band edge was put on a line of 16 across the zone, at right angles to those planes. As a check, the sums were repeated with lines of half as many, and with a Fourier series that is smoother from one line to the next, and on a coarser mesh of the interpolated bands, each time with other random shifts. That changes the given tables of Seebeck coefficients and conductivities by 1% or less, with a coefficient's size taken as at least 86 μV/K and at most 500. Any that it changes by over 5%, or doesn't give, is null, as is an axis's coefficient wherever its conductivity is. So is any mass or power factor that rests on one, or itself changes by over 10%, or whose best doping isn't settled.", "If the real crystal has a gap, even HSE06 may leave it too narrow or closed, since the structure was relaxed without one, which can move the bonds that set it.", "The undoped values hang on the overlap, and the coefficient above all on the assumption that electrons and holes have the same relaxation time.", "No doping that was calculated gives the coefficient the carriers' own sign, so they have no power factor."]}, "run_times": {"this_property": ["r²SCAN+SOC single point with band energies, 12 runs (7 atoms, 320 k-points): from 16 s (bands at 49 k-points) to 61 s (bands at 239 k-points) on 16 vCPUs, summing to 9.2 min.", "BoltzTraP2, band interpolation and Boltzmann transport, 4 runs (7 atoms, 10 bands): from 67 s to 2.5 min (both of those: 2,713 irreducible k-points) on 4 vCPUs (AMD EPYC), summing to 7.2 min.", "BoltzTraP2, band interpolation and search for valleys (7 atoms, 10 bands, 809 irreducible k-points): 20 s on 4 vCPUs (AMD EPYC).", "Together these used 2.9 vCPU-hours."]}}